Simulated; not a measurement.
{"formula": "HfTi3Mn2", "space_group": "P4/mmm", "property": "optical response and colour of a metal", "method": {"name": "r²SCAN", "program": "dft", "known_error": "In our tests on 21 metals, its reflectance near 633 nm missed the measured one by 4 percentage points in the median, but by 19 to 28 in copper, TiN and AuAl₂, and in an earlier test by 38 in VN."}, "notes": ["The spectrum is that of independent particles, without local fields or spin–orbit coupling. The free electrons' damping isn't calculated, but taken as 0.1 eV. The transitions between bands are smeared by 0.1 eV, and their lifetimes, which would smooth peaks and dips, are left out.", "A reflectance is a flat surface's at normal incidence, and the colour is that of its mirror reflection in daylight. They and ε are means over polarisations. The film is free-standing and has that mean ε, and the sunlight is AM1.5G. The sphere is far smaller than the wavelength, and a value for a range is a mean over photon energy. The dip is the lowest clear local minimum from 390 to 750 nm, and its place is only rough.", "These are the figures of the magnetic order that is given, and can change much with that order. The plasma energy and colour can be far off if the moments are false.", "The lowest plasmon is taken as the first energy at which ε₁ rises through zero with an ε₂ under 2, or under 5 if that zero is sharp. The strongest peak of energy loss can lie far higher. Over 8 eV ε₁ often grazes zero, so the plasmon can be many eV wide, and another zero could have counted. Its energy hasn't been tested against measurement.", "The remaining notes are on the crystal's structure and ground state.", "r²SCAN can give a metal moments that are too large, or that the real one lacks, and can choose the wrong order."], "values": {"unscreened_plasma_energy_of_free_electrons_eV": 4.46, "least_unscreened_plasma_energy_over_polarisations_eV": 2.75, "polarisation_of_plasmon_and_onset": "across c", "lowest_plasmon_eV": 17.55, "interband_onset_eV": null, "reflectance_percent": {"450 nm": 43, "550 nm": 43, "633 nm": 49, "650 nm": 50}, "permittivity_at_633_nm": {"ε1": -0.68, "ε2": 14}, "dip_in_reflectance": {"wavelength_nm": 530, "reflectance_percent": 42}, "interband_ε2": {"0.5 eV": 75, "0.75 eV": 54, "1 eV": 38, "1.25 eV": 22, "1.5 eV": 17, "2 eV": 14, "3 eV": 15, "5 eV": 8.4}, "plasmonic_quality_−ε1/ε2_at_633_nm": 0.05, "colour_CIELAB": {"L*": 72, "a*": 4, "b*": 1, "C*": 4}, "sunlight_absorbed_by_an_opaque_piece_percent": 41, "daylight_through_a_10_nm_film_percent": 33, "width_of_hyperbolic_range_eV": 0.0, "absorption_of_a_small_sphere_in_water_um2_per_um3": {"400 to 700 nm": 15, "700 to 1350 nm": 6.3}, "mean_interband_ε2_from_800_to_2500_nm": 38}, "structure": {"cell": {"a": 3.124, "c": 10.049}, "sites": [["Hf", "1a", 0, 0, 0], ["Ti", "1d", 0.5, 0.5, 0.5], ["Ti", "2h", 0.5, 0.5, 0.2017], ["Mn", "2g", 0, 0, 0.3527]], "relaxed_in": "r²SCAN", "starting_structure": "a calculated one from the Alexandria database"}, "ground_state": {"method": "r²SCAN", "program": "dft", "energy_above_hull_meV_per_atom": 71, "magnetic_order": "ferrimagnetic"}, "notes_on_the_results": {"notes": ["The free electrons' plasma energy is 4.46 eV (5.1 across c and 2.8 along c). The plasmon is given for light polarised across c, where the crystal conducts best. That polarisation's ε₁ first rises through zero at 2.04 eV, but with an ε₂ of 11 that is too damped to count as a plasmon. The lowest zero that is sharp, or has little loss, is the plasmon at 17.55 eV.", "Up to 8 eV, the mean ε₂ of the transitions between bands has a local peak of 20 at 3.6 eV. For light polarised across c, the ε₂ of the transitions between bands is already over 1 at 0.3 eV, the lowest energy that is looked at, so no onset is given. A clear window, in which it stays under 1 just above the plasmon, is looked for only where the plasmon lies under 5 eV.", "At 633 nm, by axis, ε is −1.5 + 11i across c and 0.95 + 20i along c. Depending on the polarisation, it reflects 47% across c and 53% along c, a contrast of 6 points.", "The absorption of a small sphere of it in water has no strong, clear peak between 0.5 and 5 eV, but rises to 61 μm² per μm³ by 5 eV. The sphere's plasmon needs ε₁ near −3.5 and a small ε₂.", "From 1.72 eV to 2.00 eV, ε₁ is negative for one polarisation and positive for another, and that is the widest of several such stretches. But to count as hyperbolic it has to be larger in size than ε₂ in both, and no such range is 0.05 eV wide. Within that stretch it comes nearest at 1.88 eV, where ε is −2.9 + 12i across c and 1.4 + 19i along c."]}, "run_times": {"this_property": ["r²SCAN single point with independent-particle optics (6 atoms, 864 k-points, 432-point k-mesh for the optics, 111 bands, k·p interpolation between the k-points, spin-polarised): 1.8 min on 4 vCPUs (AMD EPYC)."]}}